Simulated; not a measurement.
{"formula": "Na4BiSb3Te8", "space_group": "R-3m", "property": "Mössbauer parameters", "of": {"nucleus": "121Sb"}, "method": {"name": "r²SCAN+rVV10", "program": "dft", "known_error": "In our tests its isomer shifts missed 16 measured ones by 0.5 mm/s on average, and its quadrupole couplings missed 83 measured ones of various elements, three of them Sb's, by 10% in the median."}, "notes": ["The parameters are for atoms at rest. Velocities are for the γ ray of 37.13 keV. The coupling is eQVzz, for the ground level's tabulated quadrupole moment Q of −543 mb (Stone, IAEA, INDC(NDS)-0833, 2021).", "The isomer shift is against InSb, from the density at the nucleus by a straight line that is fitted to the measured shifts of 16 sites. In our tests that line put InSb itself at +0.47 mm/s, and not at zero. How well it ranks similar crystals hasn't been tested.", "Spin–orbit coupling is left out, which can move the gradients at and beside Bi, Sb and Te. In our tests it moved some heavy elements' by next to nothing, and Bi's in Bi₂Se₃ by over half.", "The remaining notes are on the crystal's structure and ground state.", "Without spin–orbit coupling, the gap in r²SCAN+rVV10 of a compound of Pb, Bi or Po can be far wider than the real one, as it is in PbTe and Bi₂Te₃.", "With spin–orbit coupling a gap in r²SCAN+rVV10 is usually too narrow, so it needn't be nearer the real one than the gap without."], "structure": {"cell": {"a": 8.792, "c": 22.501}, "sites": [["Na", "3a", 0, 0, 0], ["Na", "9e", 0.5, 0, 0], ["Bi", "3b", 0, 0, 0.5], ["Sb", "9d", 0.5, 0, 0.5], ["Te", "6c", 0, 0, 0.2446], ["Te", "18h", 0.1641, 0.8359, 0.0878]], "relaxed_in": "r²SCAN+rVV10", "starting_structure": "a calculated one from the Alexandria database"}, "values": {"sites": {"Sb": {"isomer_shift_mm_per_s": -7.22, "quadrupole_coupling_mm_per_s": -0.62, "Vzz_1e21_V_per_m2": 1.42, "asymmetry": 0.26, "Vzz_axis": "along c"}}}, "ground_state": {"method": "r²SCAN+rVV10", "program": "dft", "energy_above_hull_meV_per_atom": 1, "magnetic_order": "none"}, "notes_on_the_results": {"notes": ["By Löwdin's projections, Sb's valence shell holds 1.96 s and 2.61 p electrons, of which the p orbital along the axis of Vzz holds 0.86 electrons, and the two across it 0.87 each on average. These counts move charge from anions to cations, so they compare only between sites with like neighbours, and to about 0.03 electron. In our tests an imbalance of under 0.2 electron followed the gradient poorly. In a few test crystals an s electron was worth about −19 mm/s of shift, and a p electron +1."]}, "run_times": {"this_property": ["r²SCAN+rVV10 single point with electric field gradients (16 atoms, 108 k-points): 14 s on 16 vCPUs (Intel Xeon).", "r²SCAN+rVV10 single point (16 atoms, 108 k-points): 18 s on 16 vCPUs (Intel Xeon).", "Together these used 8.5 vCPU-minutes."]}}